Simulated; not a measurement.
{"formula": "Bi2Ga4O9", "space_group": "Pbam", "property": "spin–orbit splittings at the band edges", "method": {"name": "r²SCAN with spin–orbit coupling", "program": "dft", "known_error": "In our tests on 11 semiconductors with no atom heavier than tellurium, r²SCAN's split-off energies were typically 5% under the measured ones (in Carrier and Wei, arXiv:cond-mat/0403409), while its gaps are usually too narrow, and its spin splittings have had only one test against measurement (Sakano et al., arXiv:1205.3005)."}, "notes": ["The bands, and so the gap, were made self-consistent with spin–orbit coupling, with no atom moved.", "The crystal has an inversion, which with time reversal keeps every level twofold, so no band's spins are split.", "Coordinates of k are in the reciprocal axes of the conventional cell.", "The remaining notes are on the crystal's structure and ground state.", "With spin–orbit coupling a gap in r²SCAN is usually too narrow, so it needn't be nearer the real one than the gap without."], "caution": "The crystal's structure or ground state is in some doubt; see the notes after the results.", "structure": {"cell": {"a": 7.965, "b": 8.309, "c": 5.906}, "sites": [["Bi", "4g", 0.1748, 0.3297, 0], ["Ga", "4e", 0, 0, 0.2582], ["Ga", "4h", 0.1493, 0.6632, 0.5], ["O", "2d", 0, 0.5, 0.5], ["O", "4g", 0.1473, 0.0685, 0], ["O", "4h", 0.1321, 0.0927, 0.5], ["O", "8i", 0.1301, 0.7929, 0.2433]], "relaxed_in": "r²SCAN", "starting_structure": "a measured one from the Crystallography Open Database"}, "values": {"r²SCAN_gap_without_the_coupling_eV": 3.43, "r²SCAN_gap_with_the_coupling_eV": 3.27, "valence_top_at": "near k = (0, 0.24, 0)", "conduction_bottom_at": "zone-boundary point k = (0, 0, 0.5)", "valence_spin_splitting_meV": 0, "valence_spin_splitting_coefficient_α_eV_Å": 0, "conduction_spin_splitting_meV": 0, "conduction_spin_splitting_coefficient_α_eV_Å": 0}, "measured": ["Measured: band gap 2.75 eV (powder)."], "ground_state": {"method": "r²SCAN", "program": "dft", "energy_above_hull_meV_per_atom": 0, "magnetic_order": "none"}, "notes_on_the_results": {"notes": ["Without the coupling, neither edge is a threefold level that lies clear of the other bands, so no split-off energy is given.", "The remaining notes are on the crystal's structure and ground state.", "The ground state's band edges weren't searched for again with spin–orbit coupling, so its gap with that may be too wide.", "Without spin–orbit coupling, a wide gap in r²SCAN of an oxide of Bi is typically within about 10% of the measured edge of absorption."]}, "run_times": {"this_property": ["r²SCAN+SOC single point with band energies (30 atoms, 24 k-points, with a search for the band edges): 15 min on 16 vCPUs (AMD EPYC)."]}}